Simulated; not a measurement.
{"formula": "KAuCl2", "space_group": "R-3m", "property": "electric field gradients and quadrupole couplings", "method": {"name": "r²SCAN+rVV10", "program": "dft", "known_error": "These runs use's own PAW data, which differ from the ground state's."}, "notes": ["The gradients are for atoms at rest. Vzz is the tensor's principal value of largest size. A coupling is the size of eQVzz/h, for the isotope's tabulated quadrupole moment Q (Stone, IAEA, INDC(NDS)-0833, 2021).", "Spin–orbit coupling is left out, which can move the gradients at and beside Au. In our tests it moved some heavy elements' by next to nothing, and Bi's in Bi₂Se₃ by over half.", "The remaining notes are on the crystal's structure and ground state.", "In our tests on compounds of Rh, Ir, Pd, Pt or Au with oxygen or a halogen, the gap in r²SCAN+rVV10 was typically 30 to 50% narrower than HSE06's, which may itself be too wide.", "With spin–orbit coupling a gap in r²SCAN+rVV10 is usually too narrow, so it needn't be nearer the real one than the gap without."], "values": {"sites": {"K": {"Vzz_1e21_V_per_m2": -0.115, "asymmetry": 0.0, "isotope": "39K", "quadrupole_coupling_size_MHz": 0.167, "highest_NQR_line_MHz": 0.084}, "Au": {"Vzz_1e21_V_per_m2": -37.9, "asymmetry": 0.0, "Vzz_axis": "along c (towards a neighbouring Cl)", "isotope": "197Au", "quadrupole_coupling_size_MHz": 501, "highest_NQR_line_MHz": 251}, "Cl": {"Vzz_1e21_V_per_m2": 18.3, "asymmetry": 0.0, "isotope": "35Cl", "quadrupole_coupling_size_MHz": 36.2, "highest_NQR_line_MHz": 18.1}}}, "structure": {"cell": {"a": 5.804, "c": 10.701}, "sites": [["K", "3a", 0, 0, 0], ["Au", "3b", 0, 0, 0.5], ["Cl", "6c", 0, 0, 0.286]], "relaxed_in": "r²SCAN+rVV10", "starting_structure": "a calculated one from the Alexandria database"}, "ground_state": {"method": "r²SCAN+rVV10", "program": "dft", "energy_above_hull_meV_per_atom": 79, "magnetic_order": "none"}, "notes_on_the_results": {"notes": ["By Löwdin's projections in the DFT code, Au's d orbitals hold 9.71 electrons, and dxy + dx²−y² − (dxz + dyz)/2 − dz² is +0.26, with z along the axis of Vzz. These counts move charge from anions to cations, so they compare only between sites with like neighbours, and to about 0.03 electron. A positive imbalance makes Vzz more positive, but uneven p orbitals, which aren't counted, often outweigh it.", "The gradient at Au is less sure than the known error says. Those of linear gold(I) were 11 to 38% too small, and those of square-planar gold(III) up to 1.9 mm/s off, most of all where the measured one is near zero.", "The remaining notes are on the crystal's structure and ground state.", "The crystal's relaxation began in space group C2/m with 4 atoms in the primitive cell, and ended within 0.03 Å of the higher symmetry of space group R-3m."]}, "run_times": {"this_property": ["r²SCAN+rVV10 single point with electric field gradients (4 atoms, 384 k-points): 17 s on 4 vCPUs (Intel Xeon).", "r²SCAN+rVV10 single point (4 atoms, 384 k-points): 18 s on 4 vCPUs (Intel Xeon).", "Together these used 2.3 vCPU-minutes."]}}